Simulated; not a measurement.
{"formula": "Ag2CuAlF6", "space_group": "C2/m", "property": "orbital make-up of the electronic states", "method": {"name": "r²SCAN, with Löwdin's projections of the states", "program": "our DFT code", "known_error": "In our tests on 61 crystals, our DFT code and VASP agreed within 0.05 eV on a centre and 1 point on a share nine times in ten, but another choice of orbitals often changes a share by 10 to 60% of itself, and typically moves a centre by 0.1 eV, or by 0.3 for an early metal's d and 0.7 for a metal's p."}, "notes": ["Our DFT code projects the states on free atoms' orbitals, made orthogonal by Löwdin's method, and our own script averages over energy, so counts and shares are approximate.", "A shell's centre is the mean energy of the middle 80% of its filled states, over all its element's atoms, and its marks are the means around their 10% and 90% points. Its count includes its share of the bonds, so a formally empty shell has one too.", "What a shell has below the lowest energy that is counted, as in the 2s bands of N, O and F, is left out, so its count can be short.", "Energies are from the valence-band top, and states are counted down to −12 eV. A shell may have gaps between its marks, so its centre is a mean and needn't be a level. Weight in a distant band can pull a mark far out, and the centre too.", "The shares of the highest filled and the lowest empty state are means over any states that are degenerate with them. Those within 0.3 eV can differ, since a flatter band nearby can outweigh that state.", "The remaining notes are on the crystal's structure and ground state.", "r²SCAN puts Cu's and Ag's filled d levels too high, so such a compound's gap is typically 1 to 2 eV too narrow, and can close."], "caution": "Some of these results are doubtful; see the notes after them.", "values": {"filled_shells": {"Ag 4d": {"electrons_per_atom": 9.9, "centre_eV": -1.9, "lower_mark_eV": -3.8, "upper_mark_eV": -0.7}, "Cu 3d": {"electrons_per_atom": 9.6, "centre_eV": -0.89, "lower_mark_eV": -3.0, "upper_mark_eV": -0.3}, "Al 3p": {"electrons_per_atom": 0.5, "centre_eV": -5.74, "lower_mark_eV": -6.7, "upper_mark_eV": -3.3}, "F 2p": {"electrons_per_atom": 5.7, "centre_eV": -4.64, "lower_mark_eV": -6.5, "upper_mark_eV": -2.6}}, "shares_within_0.3_eV_of_the_valence_band_top_percent": {"Cu 3d": 48, "Ag 4d": 28, "F 2p": 14, "the rest": 9}, "shares_within_0.3_eV_of_the_conduction_band_bottom_percent": {"Cu 3d": 22, "F 2p": 11, "Ag 4d": 4, "Al 3p": 1, "the rest": 62}, "shares_of_the_highest_filled_state_percent": {"Cu 3d": 40, "Ag 4d": 35, "F 2p": 17, "the rest": 7}, "shares_of_the_lowest_empty_state_percent": {"Cu 3d": 30, "F 2p": 8, "Ag 4d": 3, "the rest": 59}}, "structure": {"cell": {"a": 6.694, "b": 8.421, "c": 4.959, "beta": 110.58}, "sites": [["Ag", "4g", 0, 0.1659, 0], ["Cu", "2c", 0, 0, 0.5], ["Al", "2d", 0, 0.5, 0.5], ["F", "4i", 0.2905, 0, 0.6628], ["F", "8j", 0.143, 0.3484, 0.7457]], "relaxed_in": "r²SCAN", "starting_structure": "a calculated one from the Alexandria database"}, "ground_state": {"method": "r²SCAN", "program": "our DFT code", "energy_above_hull_meV_per_atom": 95, "magnetic_order": "none"}, "notes_on_the_results": {"notes": ["The rest of the states lies in shells that aren't named, such as most elements' outer s, or in no orbital, as between the atoms. At the conduction-band bottom it is so large that the named shells are a poor description. Most metals' empty p shells aren't projected on, so their neighbours' counts and shares take in part of that weight."]}, "run_times": {"this_property": ["Our DFT code, r²SCAN single point with density of states (10 atoms, 150 k-points, 1,452-point k-mesh for the density of states): 16 s on 16 vCPUs (AMD EPYC)."]}}